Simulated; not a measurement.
{"material": "amorphous Sn₄₂Zn₂₇Al₂₅Ga₆ oxide", "nominal_atomic_percent": {"Al": 9.71, "Ga": 2.33, "O": 61.17, "Sn": 16.31, "Zn": 10.49}, "how_its_cells_were_made": "The learned potential PET-MAD-S 1.6 cooled 6 melts of about 99 atoms (starting temperature 3200 to 3500 K) at 71 to 77 K/ps, with its pressure corrected to DFT's, to 45% of their starting temperature, and then to 300 K in a few ps. VASP, in r²SCAN+rVV10 without spin, then relaxed each glass's atoms and volume at 0 K. Springs kept the hot anions from pairing. So fast a quench leaves more disorder than a real glass has, and the composition may really crystallise or unmix.", "cell": "Number 4 of 6. One cell's values scatter about the glass's.", "atoms_in_the_cell": {"Al": 10, "Ga": 2, "O": 60, "Sn": 16, "Zn": 10}, "structure": {"method": "A learned potential's quench, last relaxed in r²SCAN+rVV10 by our DFT code.", "cubic_cell_side_angstrom": 10.602, "positions_angstrom": {"Al": [[7.4, 9.65, 2.06], [9.77, 2.25, 5.86], [5.88, 5.83, 7.91], [8.16, 9.89, 4.63], [2.84, 8.75, 7.05], [7.03, 3.46, 7.48], [0.87, 3.78, 9.6], [2.51, 9.05, 0.91], [2.38, 9.58, 3.96], [9.1, 5.45, 8.87]], "Ga": [[7.12, 2.11, 4.67], [0.91, 7.24, 9.2]], "O": [[6.64, 9.65, 9.12], [0.45, 4.49, 2.38], [1.32, 10.52, 0.84], [4.64, 6.4, 3.69], [0.68, 9.65, 3.41], [9.41, 8.74, 5.23], [10.58, 8.84, 8.83], [4.01, 2.11, 9.38], [2.34, 8.43, 5.36], [3.68, 1.96, 1.55], [5.84, 0.83, 4.01], [5.88, 3.55, 4.18], [8.92, 6.81, 10.0], [8.61, 1.0, 5.22], [8.68, 10.56, 2.91], [9.03, 0.25, 8.55], [6.08, 6.87, 6.25], [8.38, 3.16, 3.66], [1.82, 4.1, 8.12], [5.9, 10.07, 1.29], [6.32, 1.86, 6.5], [3.29, 9.47, 2.49], [0.99, 1.83, 3.09], [0.42, 1.12, 6.34], [2.43, 7.35, 8.1], [10.39, 6.12, 7.82], [1.71, 7.1, 3.19], [2.9, 3.49, 4.07], [3.76, 7.69, 0.56], [9.56, 1.37, 0.6], [3.55, 9.99, 10.31], [6.7, 2.43, 1.12], [2.86, 5.2, 1.57], [5.61, 4.37, 6.84], [1.23, 7.9, 0.41], [6.89, 2.76, 9.16], [7.51, 5.15, 8.2], [7.18, 8.73, 3.57], [8.58, 3.0, 6.86], [4.78, 4.96, 9.22], [8.15, 8.01, 7.71], [3.69, 2.29, 6.26], [6.93, 9.94, 6.02], [6.22, 7.23, 0.89], [4.49, 9.49, 6.8], [9.69, 3.8, 9.39], [8.37, 8.87, 0.8], [5.37, 4.53, 1.35], [9.87, 7.01, 2.21], [2.21, 10.18, 7.72], [3.11, 0.39, 4.67], [1.24, 1.68, 9.01], [0.9, 5.54, 10.13], [8.21, 4.6, 0.94], [3.02, 5.41, 6.1], [1.63, 3.0, 0.37], [0.3, 3.48, 5.34], [5.36, 7.42, 8.69], [7.41, 5.93, 3.04], [10.25, 6.15, 5.07]], "Sn": [[5.26, 3.29, 10.35], [4.81, 0.6, 5.75], [2.16, 3.34, 2.27], [1.06, 6.17, 1.46], [10.47, 0.51, 2.15], [8.64, 8.94, 9.41], [4.32, 4.05, 5.35], [5.28, 8.81, 10.39], [2.61, 1.21, 10.54], [10.56, 7.8, 3.93], [8.14, 6.69, 1.26], [0.4, 0.12, 8.05], [4.54, 6.3, 1.71], [6.26, 8.58, 7.28], [8.39, 2.77, 10.58], [6.97, 4.03, 2.51]], "Zn": [[1.82, 1.93, 4.98], [0.9, 4.97, 6.48], [2.96, 6.7, 4.63], [3.16, 5.54, 8.27], [6.41, 7.08, 4.33], [4.62, 0.44, 2.44], [9.36, 7.2, 6.51], [2.73, 2.39, 7.86], [9.94, 4.46, 3.93], [7.8, 0.75, 7.2]]}}, "density": {"method": "The volume that VASP's r²SCAN+rVV10 gave after the learned potential's quench.", "known_error": "It was 4% from the measured density (root mean square) in 45 oxide glasses and dense films.", "g_per_cm3": 5.46}, "thermal_conductivity": {"method": "Calculated by the harmonic theory of Allen and Feldman, in r²SCAN+rVV10 without spin, by our plane-wave PAW DFT code. That relaxed the cell's atoms again at its volume, to 0.003 eV/Å, and found its force constants by perturbation theory, at 500 eV and Γ. They were interpolated to 4×4×4 wavevectors, with the long-ranged forces of the Born charges. A mode's diffusivity sums its couplings to the others by the heat flux, and we gave that sum's delta function a Gaussian's standard deviation of 1.2 meV, which is four spacings of the lower half of the modes. The modes have Bose–Einstein statistics, and the structure is frozen at every temperature. Anharmonicity, the long free paths of sound waves, any electrons' heat and a film's interfaces are left out.", "known_error": "It usually reads low, and it failed its check on films. For about 55 bulk oxide glasses at room temperature, it gave a median 0.8 of the measured value, and 0.65 to 1.1 for eight in ten. About a quarter of those were measured as diffusivities, which we multiplied by our own heat capacities. For 19 oxide and nitride films the median was 0.8 too, but that range was 0.5 to 1.6, and it predicted the changes between one laboratory's films no better than assuming none. In–Zn and In–Ga–Zn oxides read 0.45 to 0.75, and no oxide of Hf or Zr could be checked. Other temperatures are nearly unchecked, and the cold values can be much lower still, as Si₃N₄'s was at 100 K.", "at_300_k_w_per_m_k": 0.839, "along_x_y_and_z_at_300_k_w_per_m_k": [0.854, 0.799, 0.863], "by_temperature_w_per_m_k": {"100 K": 0.436, "150 K": 0.591, "200 K": 0.701, "250 K": 0.781, "300 K": 0.839, "400 K": 0.911, "500 K": 0.952, "600 K": 0.977}}, "dielectric_response": {"method": "Perturbation theory in r²SCAN+rVV10 by our DFT code, on a shifted 2×2×2 mesh, with the ions' part from the harmonic modes at Γ. One soft mode can dominate that part in a cell.", "known_error": "These weren't themselves checked against measurements. In 356 oxide cells both constants were a median 2% above those of a method in VASP, whose static constant erred by about 25% against measured oxides. That one was 1.6 to 1.8 times too high for five of nine films with much La or Zr, and only 0.4 to 0.6 of the four highest measured constants, those of Nb₂O₅, SrTa₂O₆, LaLuO₃ and a bismuth borate.", "electronic_dielectric_constant": 3.74, "static_dielectric_constant": 12.3, "mean_born_charges_e": {"Al": 2.88, "Ga": 3.06, "O": -1.99, "Sn": 3.92, "Zn": 2.19}}, "run_times": ["r²SCAN+rVV10 relaxation, perturbation theory with a field and Allen–Feldman sums in our DFT code (98 atoms): 532 s on 16 vCPUs (AMD EPYC)."]}